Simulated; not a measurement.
{"formula": "SiS2", "space_group": "Ibam", "property": "point defect", "of": {"defect": "P on Si's site"}, "method": {"name": "HSE06 supercell at one k-point, with the atoms held where r²SCAN+rVV10 left them after a search in PBEsol, and corrected for its size", "program": "VASP 6.6.1, with our DFT code for the band gap and the permittivities, and pydefect 0.10.1 for the correction", "known_error": "Twenty donors' levels were 0.13 eV from measured ones on average, but the eight deeper than 0.1 eV were 0.3 off and the worst 1.2."}, "notes": ["Charges from +1 to −1 were calculated, in a supercell of 48 atoms whose images lie 11.0 Å apart. There, at one mean-value k-point, away from Γ, VASP relaxed seven defect structures with PBEsol, and then, with r²SCAN+rVV10, the best at each charge that the defect held. A relaxation stops, often at its first step in the second functional, once it is predicted to gain under 4 meV more in the first or 8 meV in the second, and that gain is counted. One that runs out of steps may have up to 50 meV left. The size correction (after Kumagai and Oba) uses a static permittivity of 3.7 to 7.7 by axis.", "Only the nearest neighbours are listed, so longer bonds may be left out.", "The remaining notes are on the crystal's structure and ground state.", "The crystal lies 7 meV per atom above another structure of this formula, one from the Materials Project in space group P2_1/c, whose strongest bonds, judged by their lengths, form layers.", "A real form can lie above another if it is made at high pressure or temperature. DFT can also misrank two forms, as r²SCAN puts rutile above anatase, and hcp Co above bcc.", "The gap in r²SCAN+rVV10 is typically 20 to 30% too narrow, by our tests."], "caution": "Some of these results are doubtful; see the notes after them.", "structure": {"cell": {"a": 5.537, "b": 9.543, "c": 5.524}, "sites": [["Si", "4a", 0, 0, 0.25], ["S", "8j", 0.211, 0.1184, 0]], "relaxed_in": "r²SCAN+rVV10", "starting_structure": "a measured one from the Crystallography Open Database"}, "values": {"host_band_gap_eV": 3.84, "stable_charges": [1, 0, -1], "transition_levels": [{"charges": "+1/0", "above_valence_band_eV": 2.21, "below_conduction_band_eV": 1.63}, {"charges": "0/-1", "above_valence_band_eV": 2.33, "below_conduction_band_eV": 1.51}]}, "ground_state": {"method": "r²SCAN+rVV10", "program": "our DFT code", "energy_above_hull_meV_per_atom": 7, "magnetic_order": "none"}, "notes_on_the_results": {"notes": ["VASP then ran HSE06 on three of the defect's structures and on the perfect cell, with the atoms held. Those are the states that were stable in r²SCAN or might become so, and the hybrid hasn't tested any other charge. The valence-band top is the perfect cell's highest level, moved by r²SCAN's step from its k-point to the true top, and the gap of 3.8 eV is HSE06's by our DFT code.", "As the Fermi level rises through the gap, the defect's charge goes from +1 to 0, then −1. (+1/0) lies 2.21 eV above the valence-band top and 1.63 eV below the conduction-band bottom. (0/−1) lies 2.33 eV above the valence-band top and 1.51 eV below the conduction-band bottom.", "Counting from the valence-band top, the study from r²SCAN+rVV10's energies, in the same gap, has (+1/0) at 2.04 eV; (0/−1) at 2.37 eV.", "At a charge of +1, it has 4 S at 2.06 Å, where Si had 4 S at 2.13 Å. At a charge of 0, with one unpaired electron and 89% of the atoms' spin on three S and one P, it has 4 S at 2.11 to 2.30 Å, where Si had 4 S at 2.13 Å. At a charge of −1, it has 3 S at 2.11 to 2.22 Å, where Si had 4 S at 2.13 Å, and lies 0.8 Å off the site, and 2 S atoms have moved 0.8 to 0.9 Å off their sites.", "At a charge of −1 at least one starting structure didn't settle, or rearranged the whole cell, and is left out.", "The charge 0 is stable by only 0.06 eV, which is within this method's error, so it may not be stable at all. HSE06 often makes so wide a gap too narrow, by a few tenths of an eV or, in the widest, by over 2 eV, so levels may lie further from one edge or both than is given, and one just inside the true gap may be missed."]}, "run_times": {"this_property": ["Our DFT code, r²SCAN single point, 2 runs (6 atoms): 6 s (72 k-points) and 8 s (245 k-points) on 4 vCPUs (AMD EPYC).", "Our DFT code, r²SCAN single point with band energies, 3 runs (6 atoms): from 6 s (72 k-points, bands at 18 k-points) to 11 s (72 k-points, bands at 97 k-points) on 4 vCPUs (AMD EPYC), summing to 24 s.", "Our DFT code, HSE06 single point with band energies (6 atoms, 32 k-points, bands at 2 k-points): 6 s on 16 vCPUs (AMD EPYC).", "Our DFT code, r²SCAN DFPT Γ-point phonons, permittivity and Born charges with their ground state (6 atoms, 72 k-points, further k-points of its own for the field's response): 10 s on 16 vCPUs (AMD EPYC).", "pydefect, finite-size charge corrections, 8 runs: 2 to 3 s each on 4 vCPUs, summing to 20 s.", "Its runs, timed or not, include those on the perfect crystal, and the semilocal search for the defect's structures."]}}